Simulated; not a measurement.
{"formula": "TlBiBr4", "space_group": "C2/c", "property": "Bader charges", "method": {"name": "r²SCAN+rVV10, with Bader's analysis of the density", "program": "our DFT code", "known_error": "In our tests on over 100 crystals, our DFT code's and VASP's mean charges of an element differed by 0.01 e in the median, and by about 0.3 e at most, in perchlorates, where our DFT code's match a calculation with all the electrons."}, "notes": ["A Bader charge is not an oxidation state: in a salt it's usually smaller, and in an alloy it also counts how the atoms share the space.", "Our own script averages the atoms' charges, and gives any maximum of the density on a bond between two like atoms of a non-metal or metalloid to those atoms.", "The values leave out spin–orbit coupling.", "The remaining notes are on the crystal's structure and ground state.", "Without spin–orbit coupling, the gap in r²SCAN+rVV10 of a compound of Pb, Bi or Po can be far wider than the real one, as it is in PbTe and Bi₂Te₃.", "With spin–orbit coupling a gap in r²SCAN+rVV10 is usually too narrow, so it needn't be nearer the real one than the gap without."], "values": {"mean_charges_e": {"Tl": 0.71, "Bi": 1.51, "Br": -0.55}, "mean_basin_volumes_Å3": {"Tl": 33.5, "Bi": 22.1, "Br": 40.0}}, "structure": {"cell": {"a": 7.901, "b": 18.714, "c": 6.745, "beta": 116.25}, "sites": [["Tl", "4e", 0, 0.1911, 0.25], ["Bi", "4e", 0, 0.4311, 0.25], ["Br", "8f", 0.2355, 0.4495, 0.715], ["Br", "8f", 0.2361, 0.3288, 0.2042]], "relaxed_in": "r²SCAN+rVV10", "starting_structure": "a calculated one from the Alexandria database"}, "ground_state": {"method": "r²SCAN+rVV10", "program": "our DFT code", "energy_above_hull_meV_per_atom": 52, "magnetic_order": "none"}, "notes_on_the_results": {"notes": ["The basins leave out 4% of the cell, where the density is under 0.001 electrons per bohr³."]}, "run_times": {"this_property": ["Our DFT code, r²SCAN+rVV10 single point with Bader charges (12 atoms, 90 k-points): 18 s on 16 vCPUs (AMD EPYC)."]}}